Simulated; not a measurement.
{"formula": "Y2Ni4GeP3", "space_group": "P4mm", "property": "relaxed structure and formation energy", "method": {"name": "r²SCAN", "program": "dft", "known_error": "On compounds other than oxides and halides in our tests, it missed measured formation enthalpies by 0.06 eV per atom and volumes by 1.6% on average. Its competing phases and elements may have used any of our builds. Put on one zero, their energies agreed within 0.13 meV per atom in nine of ten, but about one magnetic run in fifty ended in another state."}, "notes": ["A learned potential took the relaxation's first steps, and DFT finished it. No distortion of lower symmetry was looked for, except any that an order of spins or orbitals brings, so the crystal may be unstable against one.", "The hull is built from a list of measured and predicted phases of these elements, in the same method. Most of those were relaxed by a learned potential and then loosely by DFT, which in a few left the potential's cell as it was.", "In our tests the cohesive energies of 22 transition metals missed by 0.4 eV per atom on average, and a compound carries its elements' errors in proportion.", "The states at the Fermi level are averaged over about 0.1 eV.", "A label such as Y1 counts that element's sites, in the structure's order.", "Our list of phases has no other structure of this formula, so none was compared."], "structure": {"cell": {"a": 3.893, "c": 9.498}, "sites": [["Y", "1a", 0, 0, 0], ["Y", "1b", 0.5, 0.5, 0.4895], ["Ni", "2c", 0.5, 0, 0.2416], ["Ni", "2c", 0.5, 0, 0.7587], ["Ge", "1a", 0, 0, 0.6212], ["P", "1a", 0, 0, 0.3662], ["P", "1b", 0.5, 0.5, 0.1205], ["P", "1b", 0.5, 0.5, 0.8736]], "relaxed_in": "r²SCAN", "before_relaxation": {"source": "a calculated one, made by putting other elements into a structure from the Materials Project or the Crystallography Open Database and relaxing it with the learned potential PET-OMat", "space_group": "P4mm", "cell": {"a": 3.907, "c": 9.54}, "sites": [["Y", "1a", 0, 0, 0], ["Y", "1b", 0.5, 0.5, 0.4897], ["Ni", "2c", 0.5, 0, 0.2413], ["Ni", "2c", 0.5, 0, 0.7603], ["Ge", "1a", 0, 0, 0.6208], ["P", "1a", 0, 0, 0.3671], ["P", "1b", 0.5, 0.5, 0.1188], ["P", "1b", 0.5, 0.5, 0.8751]]}}, "values": {"formation_energy_eV_per_atom": -1.005, "energy_above_hull_meV_per_atom": 20, "cohesive_energy_eV_per_atom": 5.09, "band_gap_eV": 0.0, "states_at_fermi_level_per_eV_per_atom": 0.35, "unenhanced_sommerfeld_coefficient_mJ_per_K2_per_mol_of_atoms": 0.83, "density_g_per_cm3": 6.67, "volume_Å3_per_atom": 14.39, "magnetic_order": "none", "dimensions_of_bonding": 3, "is_polar": true, "nearest_neighbours_Å": {"Ni–P": 2.23, "Ni–Ge": 2.34, "Y–P": 2.98}, "neighbours": {"Y1": "8 P (4 at 2.98 and 4 at 3.00 Å) and 8 Ni at 3.01 Å [1 more P at 3.48 Å]", "Y2": "4 P at 2.99 Å, 4 Ge at 3.02 Å and 8 Ni (4 at 3.05 and 4 at 3.21 Å) [1 more P at 3.50 Å]", "Ni1": "4 P (2 at 2.26 and 2 at 2.28 Å), 4 Ni at 2.75 Å and 4 Y (2 at 3.01 and 2 at 3.05 Å) [NiP₄ tetrahedron, angles 105 to 119°]", "Ni2": "2 P at 2.23 Å, 2 Ge at 2.34 Å, 4 Ni at 2.75 Å and 4 Y (2 at 3.01 and 2 at 3.21 Å)", "Ge": "4 Ni at 2.34 Å, 1 P at 2.42 Å and 4 Y at 3.02 Å [1 more Y at 3.60 Å]", "P1": "4 Ni at 2.28 Å, 1 Ge at 2.42 Å and 4 Y at 2.99 Å", "P2": "4 Ni at 2.26 Å, 1 P at 2.34 Å and 4 Y at 2.98 Å", "P3": "4 Ni at 2.23 Å, 1 P at 2.34 Å and 4 Y at 3.00 Å"}, "shortest_distances_of_other_pairs_Å": {"Y–Y": 3.89, "Ge–Ge": 3.89}, "lowest_mixture_of_other_formulas": [{"formula": "Y6Ni20P13", "space_group": "P-6", "share_of_atoms": 0.585, "formation_energy_eV_per_atom": -0.968, "structure_is_from": "the Materials Project"}, {"formula": "YP", "space_group": "Fm-3m", "share_of_atoms": 0.21, "formation_energy_eV_per_atom": -1.872, "structure_is_from": "the Materials Project"}, {"formula": "NiGe", "space_group": "Pnma", "share_of_atoms": 0.18, "formation_energy_eV_per_atom": -0.263, "structure_is_from": "the Materials Project"}, {"formula": "YNi2Ge2", "space_group": "I4/mmm", "share_of_atoms": 0.025, "formation_energy_eV_per_atom": -0.717, "structure_is_from": "the Materials Project"}], "energy_above_that_mixture_meV_per_atom": 20}, "notes_on_the_results": {"notes": ["Through its 8 P, Y1 shares faces with 4 Y, edges with 4 Y and 8 Ni, and corners with 16 Ni. Through its 4 P, Y2 shares edges with 4 Y and 4 Ni, and corners with 4 Y (Y–P–Y 134°) and 8 Ni. Through its 4 P, Ni1 shares edges with 4 Y and 4 Ni, and corners with 8 Y and 4 Ni (Ni–P–Ni 117 to 119°). Through its 2 P, Ni2 shares edges with 2 Y, and corners with 4 Y and 6 Ni (Ni–P–Ni 76 to 121°). That count leaves out Ge.", "The formation energy is relative to hcp Y (ferromagnetic in r²SCAN, unlike the real metal; the moments lower that metal by about 40 meV per Y atom), ferromagnetic fcc Ni, diamond Ge and black P (measured enthalpies usually start from red P or else from white P, which lies higher).", "No lower state came from starting with parallel spins."]}, "run_times": {"relaxation_and_ground_state": ["The learned potential PET-OMat, first guess at the structure, which DFT may not use (10 atoms): 8 s on 4 vCPUs (AMD EPYC).", "r²SCAN single point, 5 runs (10 atoms): from 9 s (72 k-points, spin-polarised) to 22 s (256 k-points, spin-polarised, light settings) on 4 vCPUs (AMD EPYC), summing to 90 s.", "r²SCAN relaxation (10 atoms, 256 k-points, 5 steps): 19 s on 4 vCPUs (AMD EPYC).", "r²SCAN single point with band energies (10 atoms, 294 k-points, bands at 160 k-points): 11 s on 16 vCPUs (AMD EPYC).", "Together these used 11 vCPU-minutes."]}}